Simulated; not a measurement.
{"formula": "TaCrGaC", "space_group": "P6_3mc", "property": "plasma frequency and Fermi velocity", "method": {"name": "r²SCAN", "program": "The DFT code and BoltzTraP2 26.3.1", "known_error": "In our tests on 28 metals, its plasma frequencies missed the measured ones by 13% in the median and were mostly too high, most of all in the magnets Fe and FeSn, at 1.7 and 2.6 times the measured."}, "notes": ["BoltzTraP2 interpolated the bands from 589 irreducible k-points. The sums over the Fermi surface are at 300 K, without spin–orbit coupling. The plasma frequency is Drude's, unscreened. All electrons are taken to have one mean free path λ, which isn't calculated. Correlations that make electrons heavier are left out.", "These are the figures of the magnetic order that is given, and can change much with that order.", "The remaining notes are on the crystal's structure and ground state.", "r²SCAN puts the magnetic metals Cr, Fe and Co too low in energy beside many of their compounds, so one that has been made can seem unstable, most of all where that element is among its competing phases.", "r²SCAN can give a metal moments that are too large, or that the real one lacks, and can choose the wrong order."], "structure": {"cell": {"a": 3.054, "c": 13.069}, "sites": [["Ta", "2b", "1/3", "2/3", 0], ["Cr", "2b", "1/3", "2/3", 0.3272], ["Ga", "2b", "1/3", "2/3", 0.6683], ["C", "2a", 0, 0, 0.4001]], "relaxed_in": "r²SCAN", "starting_structure": "a calculated one from the Open Quantum Materials Database"}, "values": {"plasma_frequency_eV": 2.65, "rms_fermi_velocity_1e5_m_per_s": 3.37, "resistivity_times_mean_free_path_1e-16_ohm_m2": 25.9, "lowest_plasma_frequency_eV": 0.97, "highest_plasma_frequency_eV": 3.18, "resistivity_times_mean_free_path_along_best_axis_1e-16_ohm_m2": 18.6, "resistivity_times_mean_free_path_along_worst_axis_1e-16_ohm_m2": 122}, "ground_state": {"method": "r²SCAN", "program": "dft", "energy_above_hull_meV_per_atom": 93, "magnetic_order": "antiferromagnetic"}, "notes_on_the_results": {"notes": ["The plasma frequency is 3.18 eV in the ab plane and 0.97 along c, with a root mean square of 2.65. On their own k-mesh, these sums have 0.31 states per eV and atom at the Fermi level.", "The resistivity times λ is 18.6 × 10⁻¹⁶ Ω m² in the ab plane and 122 along c, with a harmonic mean of 25.9."]}, "run_times": {"this_property": ["r²SCAN single point with band energies, 5 runs (8 atoms, 1,024 k-points, spin-polarised): from 11 s (bands at 100 k-points) to 31 s (bands at 320 k-points) on 16 vCPUs, summing to 97 s.", "BoltzTraP2, band interpolation and Boltzmann transport, 3 runs (8 atoms, 10 bands): from 7 s (100 irreducible k-points) to 9 s (589 irreducible k-points) on 4 vCPUs (Intel Xeon), summing to 24 s.", "Together these used 27 vCPU-minutes."]}}